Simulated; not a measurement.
{"formula": "SrCaAsI", "space_group": "R3m", "property": "spin–orbit splittings at the band edges", "method": {"name": "r²SCAN with spin–orbit coupling", "program": "dft", "known_error": "In our tests on 11 semiconductors with no atom heavier than tellurium, r²SCAN's split-off energies were typically 5% under the measured ones (in Carrier and Wei, arXiv:cond-mat/0403409), while its gaps are usually too narrow, and its spin splittings have had only one test against measurement (Sakano et al., arXiv:1205.3005)."}, "notes": ["The bands, and so the gap, were made self-consistent with spin–orbit coupling, with no atom moved.", "Coordinates of k are in the reciprocal axes of the conventional cell.", "The remaining notes are on the crystal's structure and ground state.", "The gap in r²SCAN+rVV10 is typically 20 to 30% too narrow, by our tests."], "structure": {"cell": {"a": 4.475, "c": 22.756}, "sites": [["Sr", "3a", 0, 0, 0], ["Ca", "3a", 0, 0, 0.4649], ["As", "3a", 0, 0, 0.7379], ["I", "3a", 0, 0, 0.2302]], "relaxed_in": "r²SCAN+rVV10", "starting_structure": "a calculated one from the Open Quantum Materials Database"}, "values": {"r²SCAN_gap_without_the_coupling_eV": 1.8, "r²SCAN_gap_with_the_coupling_eV": 1.71, "valence_top_at": "Γ", "conduction_bottom_at": "zone-boundary point k = (0, 0.5, 1)", "valence_spin_splitting_meV": 0, "valence_spin_splitting_coefficient_α_eV_Å": "under 0.05", "conduction_spin_splitting_meV": 0, "conduction_spin_splitting_coefficient_α_eV_Å": "under 0.05"}, "ground_state": {"method": "r²SCAN+rVV10", "program": "dft", "energy_above_hull_meV_per_atom": 6, "magnetic_order": "none"}, "notes_on_the_results": {"notes": ["Without the coupling, neither edge is a threefold level that lies clear of the other bands, so no split-off energy is given.", "Spins at the valence edge: the band's two branches lie within 1 meV of each other. Near Γ they have no splitting that is linear in k, or one with a coefficient under 0.05 eV Å.", "Spins at the conduction edge: the band's two branches lie within 1 meV of each other. Near the zone-boundary point k = (0, 0.5, 1) they have no splitting that is linear in k, or one with a coefficient under 0.05 eV Å. The fit gives about 0.010, which is too small to be resolved here."]}, "run_times": {"this_property": ["r²SCAN single point, 2 runs (4 atoms): 6 s (64 k-points) and 14 s (338 k-points) on 4 vCPUs (Intel Xeon).", "r²SCAN single point with band energies, 2 runs (4 atoms, 64 k-points): 7 s (bands at 8 k-points) and 15 s (bands at 69 k-points) on 4 vCPUs (Intel Xeon).", "r²SCAN+SOC single point with band energies (4 atoms, 64 k-points, with a search for the band edges over many further k-points): 15 s on 16 vCPUs (Intel Xeon).", "Together these used 6.8 vCPU-minutes."]}}